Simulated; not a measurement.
{"formula": "LiTa3O8", "space_group": "Pmma", "property": "relaxed structure and formation energy", "method": {"name": "r²SCAN", "program": "dft", "known_error": "On oxides and halides in our tests, it missed measured formation enthalpies by 0.07 eV per atom and volumes by 1% on average. Its competing phases and elements may have used any of our builds. Put on one zero, their energies agreed within 0.13 meV per atom in nine of ten, but about one magnetic run in fifty ended in another state."}, "notes": ["A learned potential took the relaxation's first steps, and DFT finished it. No distortion of lower symmetry was looked for, except any that an order of spins or orbitals brings, so the crystal may be unstable against one.", "The values with spin–orbit coupling rest on a further run, with no atom moved. All the others leave it out.", "The hull is built from a list of measured and predicted phases of these elements, in the same method. Most of those were relaxed by a learned potential and then loosely by DFT, which in a few left the potential's cell as it was.", "In our tests the cohesive energies of 22 transition metals missed by 0.4 eV per atom on average, and a compound carries its elements' errors in proportion.", "A label such as Ta1 counts that element's sites, in the structure's order.", "The formation energy is relative to bcc Li, bcc Ta and O₂ molecules.", "The relaxed crystal is itself among the listed phases, one from the Materials Project.", "The gap in r²SCAN is typically 20 to 30% too narrow, by our tests."], "caution": "Some of these results are doubtful; see the notes after them.", "values": {"formation_energy_eV_per_atom": -3.007, "energy_above_hull_meV_per_atom": 33, "cohesive_energy_eV_per_atom": 7.02, "band_gap_eV": 2.93, "gap_is_direct": false, "least_direct_gap_eV": 3.51, "density_g_per_cm3": 7.63, "volume_Å3_per_atom": 12.29, "magnetic_order": "none", "formation_energy_with_spin_orbit_eV_per_atom": -3.002, "band_gap_with_spin_orbit_eV": 2.88, "least_direct_gap_with_spin_orbit_eV": 3.46, "dimensions_of_bonding": 3, "is_polar": false, "nearest_neighbours_Å": {"Ta–O": 1.9, "Li–O": 1.96}, "neighbours": {"Li": "4 O (1 at 1.96, 2 at 2.00 and 1 at 2.10 Å) [LiO₄, all to one side, with angles of 81, 85, 114 and 153°]", "Ta1 and Ta4": "6 O at 1.92 to 2.07 Å [TaO₆ octahedron, angles 77 to 107°]", "Ta2": "7 O at 1.94 to 2.11 Å [TaO₇ pentagonal bipyramid]", "Ta3": "6 O at 1.90 to 2.17 Å [TaO₆ octahedron, uneven bonds, angles 70 to 107°]", "O1, O3 and O5": "2 Ta at 1.94 to 1.95 Å (170 to 180° apart)", "O2": "2 Ta at 1.95 Å and 2 Li at 2.10 Å", "O4, O8 and O10": "3 Ta at 1.93 to 2.17 Å", "O6": "2 Ta at 1.96 Å and 1 Li at 1.96 Å", "O7": "2 Ta at 1.90 and 1.92 Å (154° apart)", "O9": "2 Ta at 1.93 and 2.05 Å and 2 Li at 2.00 Å"}, "shortest_distances_of_other_pairs_Å": {"Li–Ta": 2.92, "Ta–Ta": 3.24, "Li–Li": 3.87}, "lowest_mixture_of_other_formulas": [{"formula": "Ta2O5", "space_group": "C2/c", "share_of_atoms": 0.583, "formation_energy_eV_per_atom": -3.09, "structure_is_by_analogy": true}, {"formula": "LiTaO3", "space_group": "R3c", "share_of_atoms": 0.417, "formation_energy_eV_per_atom": -2.946, "structure_is_from": "the Materials Project"}], "energy_above_that_mixture_meV_per_atom": 24}, "measured": ["Measured on LiTa3O8 (C2/c): volume 11.41 Å³/atom (diffraction)."], "structure": {"cell": {"a": 16.938, "b": 3.885, "c": 8.964}, "sites": [["Li", "4i", 0.1359, 0, 0.1539], ["Ta", "2f", 0.25, 0.5, 0.0427], ["Ta", "2f", 0.25, 0.5, 0.6792], ["Ta", "4j", 0.0588, 0.5, 0.813], ["Ta", "4j", 0.1308, 0.5, 0.3971], ["O", "2b", 0, 0.5, 0], ["O", "2e", 0.25, 0, 0.0612], ["O", "2e", 0.25, 0, 0.6817], ["O", "2f", 0.25, 0.5, 0.4486], ["O", "4i", 0.0649, 0, 0.8271], ["O", "4i", 0.1343, 0, 0.373], ["O", "4j", 0.0227, 0.5, 0.3328], ["O", "4j", 0.1304, 0.5, 0.6128], ["O", "4j", 0.1605, 0.5, 0.1758], ["O", "4j", 0.1768, 0.5, 0.8676]], "relaxed_in": "r²SCAN", "before_relaxation": {"source": "a calculated one from the Alexandria database", "space_group": "Pmma", "cell": {"a": 17.1, "b": 3.922, "c": 9.065}, "sites": [["Li", "4i", 0.1365, 0, 0.1548], ["Ta", "2f", 0.25, 0.5, 0.042], ["Ta", "2f", 0.25, 0.5, 0.68], ["Ta", "4j", 0.0585, 0.5, 0.8131], ["Ta", "4j", 0.1311, 0.5, 0.3982], ["O", "2b", 0, 0.5, 0], ["O", "2e", 0.25, 0, 0.0584], ["O", "2e", 0.25, 0, 0.6824], ["O", "2f", 0.25, 0.5, 0.4502], ["O", "4i", 0.064, 0, 0.8269], ["O", "4i", 0.134, 0, 0.3755], ["O", "4j", 0.0234, 0.5, 0.3314], ["O", "4j", 0.1302, 0.5, 0.6134], ["O", "4j", 0.1619, 0.5, 0.1778], ["O", "4j", 0.1765, 0.5, 0.8678]]}}, "notes_on_the_results": {"notes": ["Through its 4 O, Li shares edges with 4 Ta, and corners with 3 Li (Li–O–Li 133 to 153°). Through its 6 to 7 O, each Ta shares edges with 0 to 4 Li and 1 to 5 Ta, and corners with 2 to 6 Ta.", "The crystal lies 33 meV per atom above another structure of this formula, one from the Materials Project in space group C2/c. That structure has a formation energy of −3.040 eV per atom and 11.5 Å³ per atom, and is listed with 24 atoms in its primitive cell. On its own mesh of k-points, that structure's gap is 4.0 eV in r²SCAN. The Materials Project or the COD lists a sample in that space group.", "No moments survive from a start with parallel spins.", "The band gap is indirect, from the zone-boundary point k = (0, 0.5, 0.5) to Γ. The least direct gap lies at Γ. Here k is in the reciprocal axes of the conventional cell."]}, "run_times": {"relaxation_and_ground_state": ["The learned potential PET-MAD, first guess at the structure, which DFT may not use (48 atoms): 58 s on 4 vCPUs (AMD EPYC).", "r²SCAN single point, 2 runs (48 atoms): 15 s (80 k-points) and 16 s (16 k-points, spin-polarised) on 16 vCPUs (AMD EPYC).", "r²SCAN single point (48 atoms, 12 k-points): 17 s on 4 vCPUs (AMD EPYC).", "r²SCAN relaxation (48 atoms, 16 k-points, 8 steps): 18 s on 16 vCPUs (AMD EPYC).", "r²SCAN single point with band energies, 2 runs (48 atoms, 16 k-points): 17 s (bands at 15 k-points) and 20 s (bands at 43 k-points) on 16 vCPUs (AMD EPYC).", "r²SCAN+SOC single point with band energies (48 atoms, 12 k-points, bands at 12 k-points): 33 s on 16 vCPUs (AMD EPYC).", "Together these used 37 vCPU-minutes."]}}